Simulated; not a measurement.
{"formula": "BaCu2Zn9", "space_group": "I4_1/amd", "property": "optical response and colour of a metal", "method": {"name": "r²SCAN", "program": "dft", "known_error": "In our tests on 21 metals, its reflectance near 633 nm missed the measured one by 4 percentage points in the median, but by 19 to 28 in copper, TiN and AuAl₂, and in an earlier test by 38 in VN."}, "notes": ["The spectrum is that of independent particles, without local fields or spin–orbit coupling. The free electrons' damping isn't calculated, but taken as 0.1 eV. The transitions between bands are smeared by 0.1 eV, and their lifetimes, which would smooth peaks and dips, are left out.", "A reflectance is a flat surface's at normal incidence, and the colour is that of its mirror reflection in daylight. They and ε are means over polarisations. The film is free-standing and has that mean ε, and the sunlight is AM1.5G. The sphere is far smaller than the wavelength, and a value for a range is a mean over photon energy.", "The lowest plasmon is taken as the first energy at which ε₁ rises through zero with an ε₂ under 2, or under 5 if that zero is sharp. The strongest peak of energy loss can lie far higher. Over 8 eV ε₁ often grazes zero, so the plasmon can be many eV wide, and another zero could have counted. Its energy hasn't been tested against measurement."], "values": {"unscreened_plasma_energy_of_free_electrons_eV": 3.83, "least_unscreened_plasma_energy_over_polarisations_eV": 2.99, "polarisation_of_plasmon_and_onset": "across c", "lowest_plasmon_eV": 11.6, "interband_onset_eV": null, "reflectance_percent": {"450 nm": 69, "550 nm": 70, "633 nm": 69, "650 nm": 68}, "permittivity_at_633_nm": {"ε1": -13, "ε2": 36}, "interband_ε2": {"0.5 eV": 101, "0.75 eV": 60, "1 eV": 41, "1.25 eV": 38, "1.5 eV": 41, "2 eV": 34, "3 eV": 12, "5 eV": 4.2}, "plasmonic_quality_−ε1/ε2_at_633_nm": 0.38, "colour_CIELAB": {"L*": 87, "a*": -1, "b*": 2, "C*": 2}, "sunlight_absorbed_by_an_opaque_piece_percent": 31, "daylight_through_a_10_nm_film_percent": 15, "width_of_hyperbolic_range_eV": 0.0, "absorption_of_a_small_sphere_in_water_um2_per_um3": {"400 to 700 nm": 12, "700 to 1350 nm": 3.7}, "mean_interband_ε2_from_800_to_2500_nm": 51}, "structure": {"origin_choice": 2, "cell": {"a": 10.604, "c": 6.854}, "sites": [["Ba", "4a", 0, 0.75, 0.125], ["Cu", "8d", 0, 0, 0.5], ["Zn", "4b", 0, 0.25, 0.375], ["Zn", "32i", 0.1244, 0.0441, 0.1949]], "relaxed_in": "r²SCAN", "starting_structure": "a calculated one from the Alexandria database"}, "ground_state": {"method": "r²SCAN", "program": "dft", "energy_above_hull_meV_per_atom": 10, "magnetic_order": "none"}, "notes_on_the_results": {"notes": ["The free electrons' plasma energy is 3.83 eV (4.2 across c and 3.0 along c). The plasmon is given for light polarised across c, where the crystal conducts best. With the transitions between bands, the lowest plasmon lies at 11.60 eV, where that polarisation's ε₁ rises through zero and ε₂, with the free electrons' part, is 0.89.", "For light polarised across c, the ε₂ of the transitions between bands is already over 1 at 0.3 eV, the lowest energy that is looked at, so no onset is given. A clear window, in which it stays under 1 just above the plasmon, is looked for only where the plasmon lies under 5 eV.", "At 633 nm, by axis, ε is −7.4 + 33i across c and −25 + 40i along c. Depending on the polarisation, it reflects 66% across c and 76% along c, a contrast of 10 points.", "The absorption of a small sphere of it in water has no strong, clear peak between 0.5 and 5 eV, but rises to 116 μm² per μm³ by 5 eV. The sphere's plasmon needs ε₁ near −3.5 and a small ε₂.", "From 0.90 eV to 1.52 eV, ε₁ is negative for one polarisation and positive for another, and that is the widest of several such stretches. But to count as hyperbolic it has to be larger in size than ε₂ in both, and no such range is 0.05 eV wide. Within that stretch it comes nearest at 1.08 eV, where ε is −15 + 37i across c and 11 + 53i along c."]}, "run_times": {"this_property": ["r²SCAN single point with independent-particle optics (24 atoms, 160 k-points, 80-point k-mesh for the optics, 283 bands, k·p interpolation between the k-points): 5.3 min on 4 vCPUs (Intel Xeon)."]}}